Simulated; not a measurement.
{"formula": "SnOF2", "space_group": "Pca2_1", "property": "one free layer's structure and bands, and the energy to peel it off the crystal", "method": {"name": "r²SCAN+rVV10, with HSE06 for the gap that is marked so", "program": "dft", "known_error": "In our tests its exfoliation energies lay within the wide scatter of measurements for three crystals and 35% under the one measurement for a fourth, the gaps of 11 monolayers were on average a fifth narrower than tunnelling spectra give on a substrate (which itself narrows them), and the ionisation energies of three dichalcogenides were within 0.15 eV of the usual values on a substrate, so that with the narrow gaps their affinities came out 0.4 to 0.6 eV too large, while wide-gap BN's ionisation energy was 1.5 eV too small. Those tests were all without HSE06."}, "notes": ["The layer's other figures leave out spin–orbit coupling.", "The shortest contact between the crystal's layers is F–F.", "The layer was relaxed with about 14 Å of vacuum between its images, keeping its symmetry, and wasn't tested for distortions or unstable vibrations. Its cell is converged to about 0.3% by its stress, with any steps made between relaxations in fixed cells.", "The space group and the ground state are the bulk crystal's, as are the sizes of the errors in the later notes, though their warnings about the method hold for the layer too.", "The remaining notes are on the crystal's structure and ground state.", "The gap of a halide in r²SCAN+rVV10 is typically 25 to 35% too narrow, by our tests."], "caution": "Some of these results are doubtful; see the notes after them.", "values": {"exfoliation_energy_meV_per_Å2": 18.7, "exfoliation_energy_meV_per_atom": 31, "exfoliation_energy_from_a_better_stacking_meV_per_Å2": 19.3, "layer_band_gap_eV": 3.2, "layer_gap_is_direct": true, "layer_valence_top_at": "Γ", "layer_conduction_bottom_at": "Γ", "layer_band_gap_hse06_eV": 4.34, "layer_band_gap_with_spin_orbit_eV": 3.2, "layer_ionisation_energy_eV": 10.59, "layer_electron_affinity_eV": 7.4, "layer_magnetic_order": "none", "layer_thickness_between_outermost_nuclei_Å": 5.79, "layer_strain_when_freed_percent": 0.0, "layer_spacing_in_the_crystal_Å": 7.51, "shortest_contact_between_layers_Å": 2.7}, "structure": {"free_layer": {"layer_group_in_its_standard_setting": "pb2_1a", "cell": {"a": 5.159, "b": 5.164, "gamma": 90.0}, "columns": ["element", "x", "y", "height_Å"], "atoms": [["Sn", 0.0132, 0.0727, -1.259], ["Sn", 0.4868, 0.5727, -1.259], ["Sn", 0.5132, 0.0727, 1.259], ["Sn", 0.9868, 0.5727, 1.259], ["O", 0.1464, 0.4205, -0.459], ["O", 0.3536, 0.9205, -0.459], ["O", 0.6464, 0.4205, 0.459], ["O", 0.8536, 0.9205, 0.459], ["F", 0.1716, 0.1599, -2.894], ["F", 0.3284, 0.6599, -2.894], ["F", 0.6814, 0.2521, -1.973], ["F", 0.8186, 0.7521, -1.973], ["F", 0.1814, 0.2521, 1.973], ["F", 0.3186, 0.7521, 1.973], ["F", 0.6716, 0.1599, 2.894], ["F", 0.8284, 0.6599, 2.894]], "relaxed_in": "r²SCAN+rVV10"}, "bulk_crystal": {"cell": {"a": 5.159, "b": 7.509, "c": 5.164}, "sites": [["Sn", "4a", 0.0125, 0.1674, 0], ["O", "4a", 0.1461, 0.0628, 0.3478], ["F", "4a", 0.1701, 0.3881, 0.0748], ["F", "4a", 0.1811, 0.7407, 0.1782]], "relaxed_in": "r²SCAN+rVV10", "starting_structure": "a calculated one from the Open Quantum Materials Database"}}, "ground_state": {"method": "r²SCAN+rVV10", "program": "dft", "energy_above_hull_meV_per_atom": 90, "magnetic_order": "none"}, "notes_on_the_results": {"notes": ["By an estimate from runs of rigid layers, the crystal would gain 0.6 meV/Å² by sliding its layers to another stacking.", "Where the edges lie is less sure than the gap, since other valleys may come close.", "In HSE06, by the DFT code, at the same positions and without spin–orbit coupling, the layer's gap is 4.34 eV, direct or nearly so. The crystal's gap in HSE06 is 4.15 eV.", "In the DFT code's r²SCAN+rVV10, the layer's gap is 3.20 eV with spin–orbit coupling and 3.20 eV without."]}, "run_times": {"this_property": ["r²SCAN+rVV10 single point, 19 runs (16 atoms): from 12 s to 32 s (both of those: 100 k-points) on 4 vCPUs (AMD EPYC), summing to 6.2 min.", "r²SCAN+rVV10 single point, 12 runs (16 atoms, 100 k-points): 8 to 13 s each on 16 vCPUs (AMD EPYC), summing to 1.9 min.", "r²SCAN+rVV10 relaxation in a fixed cell, 3 runs (16 atoms, 25 k-points, cell with vacuum): from 11 s (5 steps) to 14 s (6 steps) on 16 vCPUs (AMD EPYC), summing to 37 s.", "r²SCAN+rVV10 single point with band energies, 2 runs (16 atoms, bands at 42 k-points, cell with vacuum): 14 s (24 k-points) and 16 s (25 k-points) on 16 vCPUs (AMD EPYC).", "r²SCAN+rVV10 single point with band energies, 2 runs (16 atoms, bands at 4 k-points, cell with vacuum): 17 s (25 k-points) and 22 s (24 k-points) on 4 vCPUs (AMD EPYC).", "HSE06 single point with band energies (16 atoms, 12 k-points, bands at 1 k-point, cell with vacuum): 16 s on 16 vCPUs (AMD EPYC).", "HSE06 single point (16 atoms, 75 k-points): 18 s on 16 vCPUs (AMD EPYC).", "r²SCAN+rVV10+SOC single point with band energies (16 atoms, 18 k-points, bands at 11 k-points, cell with vacuum): 18 s on 16 vCPUs (AMD EPYC).", "Together these used 90 vCPU-minutes."]}}